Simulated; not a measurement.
{"formula": "Ta6NbPt", "space_group": "Amm2", "property": "plasma frequency and Fermi velocity", "method": {"name": "r²SCAN", "program": "The DFT code and BoltzTraP2 26.3.1", "known_error": "In our tests on 28 metals, its plasma frequencies missed the measured ones by 13% in the median and were mostly too high, most of all in the magnets Fe and FeSn, at 1.7 and 2.6 times the measured."}, "notes": ["BoltzTraP2 interpolated the bands from 1658 irreducible k-points. The sums over the Fermi surface are at 300 K, without spin–orbit coupling. The plasma frequency is Drude's, unscreened. All electrons are taken to have one mean free path λ, which isn't calculated. Correlations that make electrons heavier are left out."], "structure": {"cell": {"a": 4.632, "b": 9.209, "c": 6.556}, "sites": [["Ta", "2a", 0, 0, 0], ["Ta", "2b", 0.5, 0, 0.2491], ["Ta", "4d", 0, 0.2479, 0.2466], ["Ta", "4e", 0.5, 0.2483, 0.9974], ["Nb", "2a", 0, 0, 0.4933], ["Pt", "2b", 0.5, 0, 0.7476]], "relaxed_in": "r²SCAN", "starting_structure": "a calculated one from the Alexandria database"}, "values": {"plasma_frequency_eV": 4.81, "rms_fermi_velocity_1e5_m_per_s": 4.31, "resistivity_times_mean_free_path_1e-16_ohm_m2": 10.5, "lowest_plasma_frequency_eV": 4.09, "highest_plasma_frequency_eV": 5.48, "resistivity_times_mean_free_path_along_best_axis_1e-16_ohm_m2": 8.46, "resistivity_times_mean_free_path_along_worst_axis_1e-16_ohm_m2": 12.5}, "ground_state": {"method": "r²SCAN", "program": "dft", "energy_above_hull_meV_per_atom": 65, "magnetic_order": "none"}, "notes_on_the_results": {"notes": ["The plasma frequency is 5.48 eV along c, 4.77 along a and 4.09 along b, with a root mean square of 4.81. On their own k-mesh, these sums have 0.83 states per eV and atom at the Fermi level.", "The resistivity times λ is 8.46 × 10⁻¹⁶ Ω m² along c, 11.2 along a and 12.5 along b, with a harmonic mean of 10.5."]}, "run_times": {"this_property": ["r²SCAN single point with band energies (8 atoms, 288 k-points, bands at 96 k-points): 32 s on 4 vCPUs (AMD EPYC).", "r²SCAN single point with band energies, 6 runs (8 atoms, 288 k-points): from 16 s (bands at 244 k-points) to 40 s (bands at 1,658 k-points) on 16 vCPUs (AMD EPYC), summing to 2.3 min.", "BoltzTraP2, band interpolation and Boltzmann transport, 4 runs (8 atoms, 7 bands): from 6 s (244 irreducible k-points) to 14 s (1,658 irreducible k-points) on 4 vCPUs (AMD EPYC), summing to 34 s.", "Together these used 41 vCPU-minutes."]}}